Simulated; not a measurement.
{"formula": "Ni2Al3", "space_group": "P-3m1", "property": "a calculation that gave no result", "of": {"calculation": "a search for hops in a learned potential", "settings": {"ion": "Al", "by": "vacancy"}}, "method": {"name": "a search for hops in a learned potential, for the crystal as relaxed in r²SCAN", "program": "UPET 0.3.1, and the DFT code"}, "structure": {"cell": {"a": 4.007, "c": 4.861}, "sites": [["Ni", "2d", "1/3", "2/3", 0.1462], ["Al", "1a", 0, 0, 0], ["Al", "2d", "1/3", "2/3", 0.6484]], "relaxed_in": "r²SCAN", "starting_structure": "a calculated one from the Materials Project"}, "ground_state": {"method": "r²SCAN", "program": "dft", "energy_above_hull_meV_per_atom": 0, "magnetic_order": "none"}, "notes_on_the_results": {"notes": ["No barrier is given for Al by vacancies, since the lowest path that was found between Al's own sites needs a hop of 2.73 Å, while Ni's lie 2.42 Å from them, so that a cycle of jumps through those, which isn't tried, may be lower. So DFT had no sound path to calculate. The search ran in the learned potential PET-MAD, in a supercell of 60 atoms that repeats every 9.4 Å, with the crystal's lattice held. The vacancy and its saddles were then relaxed again in a cell of 240 atoms (14.6 Å), whose energies are given. The vacancy is lowest at Al2. It is 0.10 eV higher at Al1. Energies are counted from the vacancy's lowest form. The vacancy's lowest hops are one from Al2 to Al2, of 2.73 Å, with its saddle at 0.74 eV; one from Al2 to Al1, of 2.88 Å along ⟨−1 1 1⟩, at 1.07 eV. Of 6 candidate hops, 2 were followed to a saddle. As the potential relaxes them, without DFT, the hops that it followed to a saddle cross the crystal in the ab plane at 0.74 eV, which fails a check and may be far off. That figure doesn't count as a value. Every barrier, place, length and energy here, but the perfect crystal's, comes from structures that the learned potential relaxed and DFT didn't. Within one search, any second potential only recalculates the energies, with no atom moved, and its figures aren't given here."]}, "run_times": {"this_calculation": ["The learned potential PET-MAD, relaxations and nudged elastic bands for a vacancy's hops (59 atoms, at least 2 paths, minima and saddles relaxed again with 239 atoms): 1.8 min on 16 vCPUs (AMD EPYC)."]}}